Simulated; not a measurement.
{"formula": "CuZn2AlS4", "space_group": "I-42m", "property": "point defect", "of": {"defect": "N on S's site"}, "method": {"name": "r²SCAN supercell at one k-point, searched from several starting structures in PBEsol, corrected for its size, and set against HSE06's band edges", "program": "VASP 6.6.1, with our DFT code for the band edges and the permittivity, and pydefect 0.10.1 for the correction", "known_error": "Twenty-four acceptors' levels were 0.26 eV from measured ones on average, and mostly too deep, and localised holes were up to 0.8 eV too deep; formation energies were 0.5 eV off for Schottky and Frenkel pairs, nearly all in halides, and a like calculation of neutral oxygen vacancies was 0.8 eV off."}, "notes": ["Charges from +1 to −1 were calculated, in a supercell of 48 atoms whose images lie 10.0 Å apart. There, at one mean-value k-point, away from Γ, VASP relaxed eight defect structures with PBEsol, and then, with r²SCAN, the best at each charge that the defect held. A relaxation stops, often at its first step in the second functional, once it is predicted to gain under 4 meV more in the first or 8 meV in the second, and that gain is counted. One that runs out of steps may have up to 50 meV left. The size correction (after Kumagai and Oba) uses a static permittivity of 8.3.", "N₂ is taken as no richer than at 1000 K and 1 bar, and all else is at 0 K.", "The remaining notes are on the crystal's structure and ground state.", "r²SCAN puts Cu's and Ag's filled d levels too high, so such a compound's gap is typically 0.6 to 1.1 eV too narrow, and can close."], "caution": "Some of these results are doubtful; see the notes after them.", "values": {"host_band_gap_eV": 3.08, "stable_charges": [0, -1], "further_charges_may_be_stable": true, "transition_levels": [{"charges": "0/-1", "above_valence_band_eV": 0.82, "below_conduction_band_eV": 2.27, "kind": "hole localised at the defect"}], "formation_energy_with_fermi_level_at_valence_band_top_eV": {"0": 2.62, "-1": 3.44}, "formation_energy_with_fermi_level_in_mid_gap_eV": 1.9, "growth_for_these_energies": {"favours_the_defect": "most", "chemical_potentials_from_elements_at_0_K_eV": {"N": -1.03, "S": -0.83}, "in_equilibrium_with": ["elemental Cu", "N₂ gas at 1000 K and 1 bar", "solid ZnS from the Materials Project", "solid AlN from the Materials Project"]}, "unpaired_electrons": {"0": 1, "-1": 0}, "capture_of_a_carrier": {"charge_before": 0, "captures": "electron", "zero_phonon_line_eV": 2.26, "relaxation_energy_eV": 0.25, "mean_phonon_energy_meV": 44, "huang_rhys_factor": 5.6, "classical_barrier_to_nonradiative_capture_eV": 4.06, "emission_peak_if_radiative_eV": 2.02, "emission_width_at_300_K_eV": 0.3}}, "structure": {"cell": {"a": 5.343, "c": 10.63}, "sites": [["Cu", "2a", 0, 0, 0], ["Zn", "4d", 0, 0.5, 0.25], ["Al", "2b", 0, 0, 0.5], ["S", "8i", 0.2463, 0.2463, 0.3786]], "relaxed_in": "r²SCAN", "starting_structure": "a calculated one, made by putting other elements into a structure from the Materials Project or the Crystallography Open Database and relaxing it with the learned potential PET-OMat"}, "ground_state": {"method": "r²SCAN", "program": "our DFT code", "energy_above_hull_meV_per_atom": 1, "magnetic_order": "none"}, "notes_on_the_results": {"notes": ["Aligned by the mean electrostatic potential, HSE06's valence-band top lies 0.75 eV below r²SCAN's, and its conduction-band bottom 0.12 eV above r²SCAN's, whose gap is 2.21 eV with the supercell's settings. Unless it is said below, a deep level stays put while those edges move, so its depth changes by that edge's shift.", "At the level (0/−1) the hole is localised on a single Cu (one with 1 N and 3 S neighbours). Its energy is taken from the orbital that it empties, in the distorted cell with that orbital filled, since r²SCAN would spread it out, and moves with the valence-band top from r²SCAN to HSE06. It isn't known whether the defect can turn positive, since no starting structure put a second hole into the first one's distortion.", "At a charge of −1, it has 1 Al at 1.82 Å, 2 Zn at 1.96 Å and 1 Cu at 2.01 Å, where S had 1 Al at 2.26 Å, 1 Cu at 2.31 Å and 2 Zn at 2.33 Å. At a charge of 0 the defect has the localised hole. 75% of its orbital is on one Cu, with 7% on one N nearby. The Cu's bond to N, of 2.01 Å, shortens by 0.05 Å, and its 3 bonds to S, of 2.41 to 2.43 Å, change by between −0.01 and +0.05 Å.", "At a charge of 0 the defect can capture an electron from the conduction-band bottom, which frees 2.26 eV. The atoms then move, by 1.7 amu^½ Å in mass-weighted distance, and give 0.25 eV to phonons, so the emission peaks at 2.02 eV. Of that relaxation, 0.11 eV is the correction for the cell's size, mostly for the ions' polarisation beyond it. The motion and its forces are only those within the cell. By the forces that set off that motion, the phonons' mean energy is 44 meV, and so the Huang–Rhys factor is 5.6. That makes the band 0.25 eV wide at half its height in the cold, and 0.30 eV at 300 K. The two states' parabolas cross 4.1 eV up, which is the classical barrier to capture without light. Any error in HSE06's gap passes into these energies. Stiff modes rule the phonons' mean energy, so the Huang–Rhys factor is a lower bound. In our tests in GaN, this method's emission peaks were 0.15 to 0.9 eV too low.", "With the Fermi level at the valence-band top, the formation energy is 4.26 eV at a charge of +1. By these runs that charge is never stable, and in a larger cell the defect may not keep it.", "Only the nearest neighbours are listed, so longer bonds may be left out. HSE06 often makes so wide a gap too narrow, by a few tenths of an eV or, in the widest, by over 2 eV, so levels may lie further from one edge or both than is given, and one just inside the true gap may be missed. The edges' error also passes into the formation energies of charged states, and of those with a shallow or localised carrier."]}, "run_times": {"this_property": ["Our DFT code, r²SCAN single point (8 atoms, 75 k-points): 4 s on 4 vCPUs (AMD EPYC).", "Our DFT code, HSE06 single point (8 atoms, 75 k-points): 24 s on 16 vCPUs (AMD EPYC).", "Our DFT code, r²SCAN single point with band energies (8 atoms, 147 k-points, bands at 4 k-points): 7 s on 4 vCPUs (AMD EPYC).", "Our DFT code, r²SCAN DFPT Γ-point phonons, permittivity and Born charges with their ground state (8 atoms, 5×5×5 k-mesh, further k-points of its own for the field's response): 45 s on 4 vCPUs (AMD EPYC 9R45).", "pydefect, finite-size charge corrections, 12 runs: 2 to 3 s each on 4 vCPUs (AMD EPYC), summing to 29 s.", "Its runs, timed or not, include those on the perfect crystal, and any on an element, but not those behind its hull of competing phases."]}}